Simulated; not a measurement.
{"formula": "AgSn5Sb4", "space_group": "I4/mmm", "property": "relaxed structure and formation energy", "method": {"name": "r²SCAN+rVV10", "program": "dft"}, "notes": ["A learned potential took the relaxation's first steps, and DFT finished it. No distortion of lower symmetry was looked for, except any that an order of spins or orbitals brings, so the crystal may be unstable against one.", "The values with spin–orbit coupling rest on a further run, with no atom moved. All the others leave it out.", "The hull is built from a list of measured and predicted phases of these elements, in the same method. Most of those were relaxed by a learned potential and then loosely by DFT, which in a few left the potential's cell as it was.", "In our tests the cohesive energies of 22 transition metals missed by 0.4 eV per atom on average, and a compound carries its elements' errors in proportion.", "The states at the Fermi level are averaged over about 0.1 eV.", "A label such as Sn1 counts that element's sites, in the structure's order.", "The formation energy is relative to fcc Ag, grey Sn and rhombohedral Sb.", "Our list of phases has no other structure of this formula, so none was compared."], "values": {"formation_energy_eV_per_atom": 0.064, "energy_above_hull_meV_per_atom": 76, "cohesive_energy_eV_per_atom": 3.1, "band_gap_eV": 0.0, "states_at_fermi_level_per_eV_per_atom": 0.46, "unenhanced_sommerfeld_coefficient_mJ_per_K2_per_mol_of_atoms": 1.08, "density_g_per_cm3": 7.18, "volume_Å3_per_atom": 27.48, "magnetic_order": "none", "formation_energy_with_spin_orbit_eV_per_atom": 0.066, "band_gap_with_spin_orbit_eV": 0.0, "states_at_fermi_level_with_spin_orbit_per_eV_per_atom": 0.46, "dimensions_of_bonding": 3, "is_polar": false, "nearest_neighbours_Å": {"Ag–Sn": 2.86, "Sn–Sb": 3.02}, "neighbours": {"Ag": "6 Sn (2 at 2.86 and 4 at 3.01 Å) [octahedron]", "Sn1": "4 Ag at 3.01 Å and 2 Sb at 3.07 Å", "Sn2": "1 Ag at 2.86 Å and 5 Sb (4 at 3.02 and 1 at 3.10 Å)", "Sn3": "6 Sb (5 at 3.02 and 1 at 3.07 Å) [octahedron]", "Sb1": "6 Sn (4 at 3.02, 1 at 3.07 and 1 at 3.10 Å) [octahedron]", "Sb2": "6 Sn (5 at 3.02 and 1 at 3.07 Å) [octahedron, angles 86 to 94°]"}, "lowest_mixture_of_other_formulas": [{"formula": "SnSb", "space_group": "C2/m", "share_of_atoms": 0.8, "formation_energy_eV_per_atom": -0.014, "structure_is_by_analogy": true}, {"formula": "Ag", "share_of_atoms": 0.1}, {"formula": "Sn", "share_of_atoms": 0.1}], "energy_above_that_mixture_meV_per_atom": 76}, "structure": {"cell": {"a": 4.263, "c": 30.24}, "sites": [["Ag", "2a", 0, 0, 0], ["Sn", "2b", 0, 0, 0.5], ["Sn", "4e", 0, 0, 0.0945], ["Sn", "4e", 0, 0, 0.2986], ["Sb", "4e", 0, 0, 0.197], ["Sb", "4e", 0, 0, 0.3985]], "relaxed_in": "r²SCAN+rVV10", "before_relaxation": {"source": "a calculated one from the Alexandria database", "space_group": "I4/mmm", "cell": {"a": 4.328, "c": 30.484}, "sites": [["Ag", "2a", 0, 0, 0], ["Sn", "2b", 0, 0, 0.5], ["Sn", "4e", 0, 0, 0.0945], ["Sn", "4e", 0, 0, 0.298], ["Sb", "4e", 0, 0, 0.197], ["Sb", "4e", 0, 0, 0.3988]]}}, "notes_on_the_results": {"notes": ["No lower state came from starting with parallel or opposed spins."], "on_the_method": {"known_error": "On compounds with a large volume per atom in our tests, it missed measured formation enthalpies by 0.06 eV per atom and volumes by 1.7% on average. Its competing phases and elements may have used any of our builds. Put on one zero, their energies agreed within 0.13 meV per atom in nine of ten, but about one magnetic run in fifty ended in another state."}}, "run_times": {"relaxation_and_ground_state": ["The learned potential PET-MAD, first guess at the structure, which DFT may not use (10 atoms): 9 s on 4 vCPUs (AMD EPYC).", "r²SCAN+rVV10 single point, 8 runs (10 atoms): from 13 s (128 k-points, light settings) to 36 s (128 k-points, spin-polarised, light settings) on 4 vCPUs (Intel Xeon), summing to 3.3 min.", "r²SCAN+rVV10 single point, 2 runs (20 atoms, 64 k-points, spin-polarised, light settings): 9 to 26 s each on 16 vCPUs.", "r²SCAN+rVV10 relaxation, 2 runs (10 atoms, 6 steps): 19 s (144 k-points) and 27 s (324 k-points) on 16 vCPUs (Intel Xeon).", "r²SCAN+rVV10 single point with band energies (10 atoms, 243 k-points, bands at 106 k-points): 17 s on 16 vCPUs (Intel Xeon).", "r²SCAN+rVV10 single point with density of states (10 atoms, 81 k-points, 648-point k-mesh for the density of states): 10 s on 16 vCPUs (Intel Xeon).", "r²SCAN+rVV10+SOC single point with density of states (10 atoms, 81 k-points, 648-point k-mesh for the density of states): 28 s on 16 vCPUs (Intel Xeon).", "Together these used 50 vCPU-minutes."]}}